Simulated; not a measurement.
{"formula": "Ru2AlGe", "space_group": "P4/mmm", "property": "optical response and colour of a metal", "method": {"name": "r²SCAN", "program": "dft", "known_error": "In our tests on 21 metals, its reflectance near 633 nm missed the measured one by 4 percentage points in the median, but by 19 to 28 in copper, TiN and AuAl₂, and in an earlier test by 38 in VN."}, "notes": ["The spectrum is that of independent particles, without local fields or spin–orbit coupling. The free electrons' damping isn't calculated, but taken as 0.1 eV. The transitions between bands are smeared by 0.1 eV, and their lifetimes, which would smooth peaks and dips, are left out.", "A reflectance is a flat surface's at normal incidence, and the colour is that of its mirror reflection in daylight. They and ε are means over polarisations. The film is free-standing and has that mean ε, and the sunlight is AM1.5G. The sphere is far smaller than the wavelength, and a value for a range is a mean over photon energy. The dip is the lowest clear local minimum from 390 to 750 nm, and its place is only rough.", "The lowest plasmon is taken as the first energy at which ε₁ rises through zero with an ε₂ under 2, or under 5 if that zero is sharp. The strongest peak of energy loss can lie far higher."], "structure": {"cell": {"a": 4.215, "c": 2.987}, "sites": [["Ru", "2e", 0, 0.5, 0.5], ["Al", "1a", 0, 0, 0], ["Ge", "1c", 0.5, 0.5, 0]], "relaxed_in": "r²SCAN", "starting_structure": "a calculated one from the Open Quantum Materials Database"}, "values": {"unscreened_plasma_energy_of_free_electrons_eV": 6.43, "polarisation_of_plasmon_and_onset": "none, as they are those of the mean ε", "lowest_plasmon_eV": 1.59, "interband_onset_eV": null, "width_of_clear_window_above_plasmon_eV": 0.0, "reflectance_percent": {"450 nm": 47, "550 nm": 37, "633 nm": 31, "650 nm": 29}, "permittivity_at_633_nm": {"ε1": 7.5, "ε2": 7.0}, "dip_in_reflectance": {"wavelength_nm": 740, "reflectance_percent": 22}, "interband_ε2": {"0.5 eV": 21, "0.75 eV": 6.0, "1 eV": 3.1, "1.25 eV": 2.0, "1.5 eV": 2.2, "2 eV": 6.9, "3 eV": 18, "5 eV": 7.3}, "colour_CIELAB": {"L*": 67, "a*": -1, "b*": -11, "C*": 11}, "sunlight_absorbed_by_an_opaque_piece_percent": 45, "daylight_through_a_10_nm_film_percent": 39, "width_of_hyperbolic_range_eV": 0.0, "absorption_of_a_small_sphere_in_water_um2_per_um3": {"400 to 700 nm": 10, "700 to 1350 nm": 14}, "mean_interband_ε2_from_800_to_2500_nm": 5.1}, "ground_state": {"method": "r²SCAN", "program": "dft", "energy_above_hull_meV_per_atom": 2, "magnetic_order": "none"}, "notes_on_the_results": {"notes": ["With the transitions between bands, the lowest plasmon lies at 1.59 eV, where the mean ε₁ rises through zero and ε₂, with the free electrons' part, is 3.7. With such a loss a zero counts only if its width is under a fifth of its energy, and this one's width is 0.25 eV, which depends on the assumed damping. By axis, the lowest plasmons are: 1.61 eV across c and 1.57 eV along c.", "Up to 8 eV, the mean ε₂ of the transitions between bands has local peaks of 20 at 2.9 eV and 12 at 7.2 eV. It is already over 1 at 0.3 eV, the lowest energy that is looked at, so no onset is given. It is over 1 at the plasmon, so no clear window, in which it would stay under 1, opens there.", "At 633 nm, depending on the polarisation, it reflects 29% across c and 35% along c, a contrast of 6 points.", "Between 0.5 and 5 eV, a small sphere of it in water absorbs with its most prominent peak at 1.48 eV, where its cross-section for each volume is 47 μm² per μm³ and ε is −3.2 + 3.0i for the polarisation that absorbs most. The sphere's plasmon needs ε₁ near −3.5 and a small ε₂.", "From 7.47 eV to 7.93 eV, ε₁ is negative for one polarisation and positive for another, and that is the widest of several such stretches. But to count as hyperbolic it has to be larger in size than ε₂ in both, and no such range is 0.05 eV wide. Within that stretch it comes nearest at 7.80 eV, where ε is 0.78 + 9.5i across c and −1.0 + 9.1i along c."]}, "run_times": {"this_property": ["r²SCAN single point with independent-particle optics (4 atoms, 1,000 k-points, 28 empty bands, k·p interpolation between the k-points): 5.1 min on 4 vCPUs (AMD EPYC)."]}}